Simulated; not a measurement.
{"fragment": "AlH3(N(CH3)3)", "formula": "AlC3H12N", "covered_by": "(Cp)*, 6 in the cell, or 3.7 a nm²", "abbreviations": {"Cp": "cyclopentadienyl, C5H5"}, "face": "NiAl(110)", "about": "Part of a network of reactions for the thermal atomic layer deposition of NiAl on itself. The slab was cut from the crystal at rev-vdW-DF2's lattice (a = 2.881 Å), and is 6.2 Å thick, with its lowest 50% of atoms held and Al and Ni outermost. In rev-vdW-DF2 it had the lowest surface energy of 8 endings of 5 low-index faces that aren't polar, each in its smallest cell, at chemical potentials midway between those of the film's equilibria with its two neighbouring solids. In rev-vdW-DF2's tests of this slab with Cl, CO and an adatom, a finer k-mesh than the energies' moved an energy of adsorption by up to 0.02 eV (1.2%), a wider cell (where the site was the same) by 0.01 eV (1.1%), and more held layers by 0.04 eV (2.9%), where the percentages are of those energies' mean size.", "method": "Plane-wave PAW DFT in our DFT code. rev-vdW-DF2 made the structures and vibrations, from starts that learned potentials proposed, and r²SCAN+rVV10, optB88-vdW and RPBE are single points on those structures. optB88-vdW is close kin to rev-vdW-DF2, so their agreement shows little. RPBE has no dispersion, so it binds large fragments too weakly, to the slab and to each other. A star marks what is adsorbed. Energies are electronic, with no zero-point energy unless they say so. PET-MAD ran with D3 dispersion. The slab is Al56Ni56, with its lowest 56 atoms held, in a cell of 1.64 nm² by 27.5 Å, with a dipole correction. Its k-mesh is 2×2 shifted for structures and 3×3 for energies, which are extrapolated from a Gaussian smearing of 0.2 eV. Each energy had a search for lower electronic states. rev-vdW-DF2's also tested for a magnet, and the other methods have spin only where it found one. In a bond or a structure the slab's atoms are marked (s) and the layer's (l), and z is from the slab's highest atom under the layer alone. Atoms count as bonded within 1.22 times the sum of their covalent radii plus 0.1 Å, and hollows of different stacking aren't told apart. Wavenumbers are with the slab held still, so by the reduced mass the stretch of a bond to one of its atoms is too low, by up to about half where that atom is much the lighter. The layer is held still too, so the stretch of a heavy atom's bond to one of its light atoms can be several times too low. The layer's copies are spectators, and whatever the equation names is added to them. Every structure has that same count, which stay whole on the slab but are arranged anew, and its energy is taken against the layer alone, as its own search arranged it, which needn't be the lowest way. What is added can squeeze the spectators into the rest of a small cell, which can cost more than on a wide face at this coverage. Only a metal atom that is added, bare or in a complex, may bond to spectators, and not if one of its ligands is their like. Any other bond to one counts as another species, and so as another step. Whether such a layer would form, or last at a process's temperature, isn't tested here.", "the_layer_alone_in_rev-vdW-DF2": {"copies_by_their_bonds": {"C to 1 Al (×2); C to 1 Ni": 3, "C to 1 Al; C to 1 Ni": 2, "C to 1 Al (×2); C to 1 Al and 1 Ni": 1}}, "known_errors": ["Against 9 binding energies of H, O and small molecules on Ru, Rh and Ir, derived from measurements, the mean absolute error was 0.33 eV (29% of the mean size) in rev-vdW-DF2, 0.49 (43%) in r²SCAN+rVV10, 0.33 (29%) in optB88-vdW and 0.29 (25%) in RPBE. In rev-vdW-DF2, all of them were too strong. RPBE's error is mostly that of NH₃ and two alkanes, which it binds too weakly or not at all. In rev-vdW-DF2, 7 differences between them of over 0.2 eV (0.61 on average) were 25% off, and 100% had the right sign. So rev-vdW-DF2 missed our pass mark (0.2 eV and 25%, with differences under 50% off and 85% right in sign). Trends between faces are barely tested. No measured case had a halogen, a precursor or a large ligand, or was on Mo or a compound.", "In all 26 whole reactions that were checked against tabulated enthalpies (of metal halides, carbonyls and RuO₄), all four methods put the way from the gaseous precursor to the film too far uphill, by a mean 1.6 to 1.9 eV a molecule (47% to 57% of the mean size). Their spread doesn't show this error, and how it's shared among the steps is unknown.", "That check is of clean faces. Among spectators only two values were checked, water's binding among O on Ru and CO's barrier to burning among O on Rh (with 0.44 of a layer, against the measured 0.5), and the mean absolute error was 0.18 eV (20% of the mean size) in rev-vdW-DF2, 0.33 (37%) in r²SCAN+rVV10, 0.18 (21%) in optB88-vdW and 0.27 (30%) in RPBE. These are too few for a pass.", "A lower arrangement may exist. A fragment that is no step's reactant has seldom had such a start.", "Of 161 random states and tops on covered faces, a search twice as long from another seed found one lower by over 0.1 eV for 29 (18%), by 1.12 eV at most, and only a higher one for 25. It found one for 1 of the 2 that had none.", "In 14 random cases with no spin in the narrower cells, VASP's r²SCAN+rVV10 gave the saddles' heights over their two ends within 0.008 eV of this program's on average (1.0% of their mean size), and 0.04 eV at worst."], "search": "The learned potential PET-MAD relaxed 56 starts, and then 32 changes to the lowest. The starts brought the free molecule down onto the layer or into a hole in it, or took its poses from the clean face, so a lower form may lie behind a barrier. Some were set aside, as a spectator rose out of contact with the slab (17 starts); it broke up (1 start). Another learned potential relaxed the lowest again. DFT relaxed 6 of the proposed structures. The given state is from one that was taken from the path of a step.", "reaction": "AlH3(N(CH3)3)(g) → AlH3(N(CH3)3)*", "its_energy_eV": {"covered": {"rev-vdW-DF2": -1.08, "r²SCAN+rVV10": -1.22, "optB88-vdW": -1.24, "RPBE": 0.13, "range": "1.37 eV, 149% of their mean size (0.16 eV without RPBE)", "signs": "differ, but only by RPBE's"}, "clean": {"rev-vdW-DF2": -1.94, "r²SCAN+rVV10": -2.34, "optB88-vdW": -1.83, "RPBE": -1.05}}, "rise_from_the_clean_face_eV": {"rev-vdW-DF2": 0.86, "r²SCAN+rVV10": 1.12, "optB88-vdW": 0.59, "RPBE": 1.18, "range": "0.59 eV, 63% of their mean size (0.53 eV without RPBE)", "signs": "agree"}, "entrance": "PET-MAD pressed the molecule through the layer onto the slab and lifted it off in several ways, and DFT relaxed only the highest point of the lowest one or two, with the height of its centre held and springs that keep its bonds from stretching far, which can raise it. A point whose layer then moved by over 0.8 Å is passed over, so the easiest way in may be lower. It lay 4.6 Å from the slab, and at -0.34 eV against the free molecule in rev-vdW-DF2. So no clear barrier over the gas was seen, but the potential may hide one further in. The layer moved by up to 0.3 Å in that relaxation, so a point further in may lie higher.", "in_rev-vdW-DF2": {"bonded": "Al to 2 Al and 2 Ni; H to 1 Ni (×2)", "bonded_on_the_clean_face": "Al to 2 Al and 2 Ni; H to 1 Ni (×2)", "bonds_to_the_slab_Å": {"Al1–Ni(s)": [2.41, 2.43], "Al1–Al(s)": [2.77, 3.11], "H15–Ni(s)": [1.57], "H17–Ni(s)": [1.55]}, "own_bonds_Å": {"Al1–N6": 2.07, "C2–N6": 1.49, "N6–C7": 1.49, "N6–C11": 1.48, "Al1–H15": 1.79, "Al1–H16": 1.61, "Al1–H17": 1.84}, "bader_charge_e": 0.41, "bader_charges_e": {"Al1": 2.13, "C2": 0.28, "N6": -1.14, "C7": 0.27, "C11": 0.28}, "work_function_eV": {"the_layer_alone": 3.99, "with_it": 3.81}, "wavenumbers_cm-1": "82 102 114 131 163 164 256 263 269 303 324 347 385 411 433 438 508 576 640 809 925 976 984 1039 1080 1083 1096 1212 1223 1233 1388 1391 1423 1426 1430 1438 1452 1455 1464 1568 1630 1804 2922 2931 2934 2999 3015 3020 3052 3055 3068", "to_the_nearest_spectators_Å": ["H15–H(l) 1.95", "H13–H(l) 2.14", "H5–H(l) 2.19"], "structure_Å": "Al1 0.00 0.00 1.85; C2 1.13 0.11 4.55; H3 0.52 1.02 4.62; H4 1.25 -0.33 5.56; H5 2.12 0.35 4.15; N6 0.45 -0.87 3.67; C7 -0.86 -1.21 4.29; H8 -1.37 -1.96 3.68; H9 -0.70 -1.61 5.30; H10 -1.48 -0.30 4.34; C11 1.27 -2.10 3.57; H12 0.80 -2.80 2.86; H13 2.28 -1.85 3.22; H14 1.36 -2.59 4.56; H15 1.55 0.81 1.45; H16 -0.86 1.20 2.49; H17 -1.14 -1.38 1.42; Al(s) -1.08 1.58 -0.15; Al(s) 1.35 -1.94 -0.17; Ni(s) 1.33 0.60 -0.09; Ni(s) -0.97 -1.05 -0.09; H(l) 3.09 -0.07 2.27; H(l) 3.65 -2.22 1.62; H(l) 2.17 2.53 4.01"}, "notes": ["Some of the clean face's values are from a cell of another width."], "run_times": ["a search for a fragment's layers with the learned potential PET-MAD (212 atoms): 7,617 s on 16 vCPUs (AMD EPYC).", "anneals by molecular dynamics, and relaxations with a learned potential, and not DFT (172 atoms): 111 s on one shared H100.", "relaxations with a learned potential, and not DFT, 2 runs (172 to 189 atoms): 2 s each on one shared H100.", "rev-vdW-DF2 relaxation of a slab in our DFT code, 11 runs (172 to 189 atoms): 369 to 1,360 s each on 16 vCPUs (AMD EPYC, Intel Xeon).", "rev-vdW-DF2 single point on a slab in our DFT code, with a search for lower electronic states, 4 runs (172 to 189 atoms): 61 to 925 s each on 16 vCPUs (AMD EPYC, Intel Xeon).", "a search for a fragment's poses with the learned potential PET-MAD (129 atoms): 1,494 s on 16 vCPUs (Intel Xeon).", "a search for a fragment's poses among spectators with the learned potential PET-MAD (189 atoms): 3,818 s on 16 vCPUs (Intel Xeon).", "a run of our DFT code that needed more memory (172 atoms): 1,799 s on 16 vCPUs (Intel Xeon).", "rev-vdW-DF2 single point on a slab in our DFT code, with a search for lower electronic states (172 atoms): 760 s on 32 vCPUs (Intel Xeon).", "r²SCAN+rVV10 single point on a slab in our DFT code, with a search for lower electronic states, 3 runs (172 to 189 atoms): 542 to 625 s each on 16 vCPUs (Intel Xeon).", "optB88-vdW single point on a slab in our DFT code, with a search for lower electronic states, 3 runs (172 to 189 atoms): 138 to 214 s each on 16 vCPUs (AMD EPYC, Intel Xeon).", "RPBE single point on a slab in our DFT code, with a search for lower electronic states, 3 runs (172 to 189 atoms): 76 to 312 s each on 16 vCPUs (AMD EPYC, Intel Xeon).", "rev-vdW-DF2 force constants of an adsorbate by finite differences in our DFT code, 3 runs (189 atoms): 821 to 4,283 s each on 16 vCPUs (AMD EPYC, Intel Xeon).", "rev-vdW-DF2 relaxation with a molecule's height held in our DFT code, with the learned potential PET-MAD choosing the steps, 2 runs (189 atoms): 218 to 329 s each on 16 vCPUs (AMD EPYC, Intel Xeon)."]}